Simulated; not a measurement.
{"formula": "TiGaAl2", "space_group": "I4/mmm", "property": "Bader charges", "method": {"name": "r²SCAN, with Bader's analysis of the density", "program": "our DFT code", "known_error": "In our tests on over 100 crystals, our DFT code's and VASP's mean charges of an element differed by 0.01 e in the median, and by about 0.3 e at most, in perchlorates, where our DFT code's match a calculation with all the electrons."}, "notes": ["A Bader charge is not an oxidation state: in a salt it's usually smaller, and in an alloy it also counts how the atoms share the space.", "Our own script averages the atoms' charges, and gives any maximum of the density on a bond between two like atoms of a non-metal or metalloid to those atoms.", "Electrons between the atoms, as in an electride, count as an atom's unless the density has a maximum there."], "values": {"mean_charges_e": {"Ti": 1.05, "Ga": -0.92, "Al": -0.06}, "mean_basin_volumes_Å3": {"Ti": 11.6, "Ga": 19.2, "Al": 15.8}}, "structure": {"cell": {"a": 3.793, "c": 8.684}, "sites": [["Ti", "2a", 0, 0, 0], ["Ga", "2b", 0, 0, 0.5], ["Al", "4d", 0, 0.5, 0.25]], "relaxed_in": "r²SCAN", "starting_structure": "a calculated one, made by putting other elements into a structure from the Materials Project or the Crystallography Open Database and relaxing it with the learned potential PET-OMat"}, "ground_state": {"method": "r²SCAN", "program": "our DFT code", "energy_above_hull_meV_per_atom": 0, "magnetic_order": "none"}, "run_times": {"this_property": ["Our DFT code, r²SCAN single point with Bader charges (4 atoms, 3,888 k-points): 18 s on 4 vCPUs (AMD EPYC)."]}}